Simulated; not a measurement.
{"formula": "La4Ni3O10", "space_group": "I4/mmm", "property": "a calculation that gave no result", "of": {"calculation": "a core-hole calculation", "settings": {"element": "La"}}, "method": {"name": "a core-hole calculation in r²SCAN, for the crystal as relaxed in r²SCAN+U (U = 2.4 eV on Ni)", "program": "VASP 6.6.1"}, "notes": ["The remaining notes are on the crystal's structure and ground state.", "A measured crystal that otherwise matches it is reported with a distortion to a lower symmetry, which the calculated one lacks.", "A real form can lie above another if it is made at high pressure or temperature. DFT can also misrank two forms, as r²SCAN puts rutile above anatase, and hcp Co above bcc.", "r²SCAN+U can choose the wrong magnetic order, or give one to a crystal that really has none."], "caution": "The crystal's structure or ground state is in some doubt; see the notes after the results.", "structure": {"cell": {"a": 3.846, "c": 27.94}, "sites": [["La", "4e", 0, 0, 0.3017], ["La", "4e", 0, 0, 0.433], ["Ni", "2a", 0, 0, 0], ["Ni", "4e", 0, 0, 0.1397], ["O", "4c", 0, 0.5, 0], ["O", "4e", 0, 0, 0.0682], ["O", "4e", 0, 0, 0.2165], ["O", "8g", 0, 0.5, 0.1392]], "relaxed_in": "r²SCAN+U (U = 2.4 eV on Ni)", "starting_structure": "a calculated one from the Materials Project"}, "ground_state": {"method": "r²SCAN+U", "program": "our DFT code", "energy_above_hull_meV_per_atom": 12, "magnetic_order": "ferromagnetic", "kind_of_order_is_decided_in_this_method": false}, "notes_on_the_results": {"notes": ["It was stopped before it finished.", "The remaining notes are on the crystal's structure and ground state.", "The crystal lies 12 meV per atom above another structure of this formula, a measured one (COD 1521522) in space group Cmce.", "The magnetic order is undecided, since the lowest states are too close to rank with confidence.", "The Ni ions lie on a symmetry axis and, by a rough count from the net moment, may have their d level partly filled, and no run started from a Jahn–Teller distortion that alternates from ion to ion. So r²SCAN+U could have missed a gap that needs such a distortion, or an order of the orbitals or charges.", "The crystal comes out as a metal with its U, which suits insulators: a U favours moments, and an order of charges or orbitals that would open a gap can be missed."]}, "run_times": {"this_calculation": ["VASP, r²SCAN ground state with its core levels (17 atoms, 484 k-points, spin-polarised): 81 min on 16 vCPUs (Intel Xeon).", "VASP, r²SCAN ΔSCF core-level binding energy from a ground state and a core-hole run, unfinished (136 atoms, 25 k-points, spin-polarised): 16 h on 16 vCPUs (AMD EPYC).", "Together these used 278 vCPU-hours."]}}